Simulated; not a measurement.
{"material": "amorphous SiO₂/largely crystalline HfO₂ with an oxide layer of 75% Ag and 25% B", "family": "dipole layers between amorphous silica and largely crystalline hafnia", "design": {"dopant": "B", "codopant": "Ag", "share": 75}, "added_cations_1e14_per_cm2": {"Ag": 5.44, "B": 1.81}, "method": "Learned potentials made this structure. NEP89 quenched the two films, and PET-MAD relaxed them, and then, with every mass set to 25 u, melted the middle of the stack at 5000 K, held it at 3200 K for 4.5 ps, cooled it to 1400 K in 9 ps and then to 100 K, and relaxed it. r²SCAN at 500 eV (PAW, Γ point, dipole correction) then relaxed it for up to 12 steps, towards 0.12 eV/Å. Atoms tagged 0 stayed where the potentials put them, and those tagged 2 moved as one body. The undoped stacks' and crystalline oxides' values were calculated beforehand in the DFT code, with the same PAW files. A threshold shift is the vacuum step of a blank, which is the same stack with a layer of HfO₂, less this stack's.", "check_against_measurements": "This method missed its check: for six elements, differences between mean shifts were 0.32 V off, where 0.25 was allowed and predicting no change gives 0.44. That supports a large change's direction, and not its size. The other quantities are unchecked. No measured shift was compared for Ag. No measured shift was compared for B.", "limits": "There is no silicon channel, gate metal or fixed charge, and the layer was put at the interface by hand. The potentials have no explicit long-range electrostatics. PET-MAD's energies favour large dipoles more than r²SCAN's do, so it probably exaggerates differences between layers. The slab's free faces can set its gap. The melt's height is fixed by an assumed volume for each oxide, which the added thickness mostly repeats.", "note": "This is one small glass. Its step scatters from glass to glass by 0.6 to 1.2 V, depending on the layer, so only the mean of many is a prediction. A state's shares are as the DFT code divides it among the atoms, and another division would give other shares.", "zero_of_the_shifts": "The blank only adds HfO₂ to HfO₂, which should shift nothing, yet its vacuum step lies 0.26 ± 0.05 V from that of the stack with no layer, for an unknown cause. So the zero of these shifts is unsure by about that much, and those from the blank were mostly more negative than the measured ones.", "threshold_shift_of_all_cells_V": {"mean": -0.777, "standard_error": 0.094, "cells": 124, "mean_from_the_stack_with_no_layer": -0.51}, "r2SCAN": {"vacuum_step_hafnia_less_silica_eV": -1.368, "slab_gap_eV": 2.764, "highest_filled_state_shares": {"Si": 0.01, "O": 0.47, "Hf": 0.02, "Ag": 0.5, "B": 0.0}, "lowest_empty_state_shares": {"Si": 0.04, "O": 0.47, "Hf": 0.08, "Ag": 0.42, "B": 0.0}, "threshold_shift_V": -0.172, "largest_force_left_eV_per_angstrom": 0.091, "dopants": {"Ag": {"effective_coordination_number": 3.25, "oxygen_bond_angstrom": 2.29, "share_of_its_oxygens_on_Si": 0.5, "share_of_its_oxygens_on_Hf": 0.69}, "B": {"effective_coordination_number": 3.49, "oxygen_bond_angstrom": 1.427, "share_of_its_oxygens_on_Si": 0.43, "share_of_its_oxygens_on_Hf": 0.57}}, "Si_O_Si_bridges": 41, "oxygens_on_one_Si": 14, "O_O_bonds": 0}, "structure_from_the_learned_potentials": {"cell_angstrom": [10.5, 10.5, 29.0], "elements": "Si O Si O O O O Si Si Si O Si Si O O O O O Si O O O Si Si O O Si O O Si Si O Si O O O O O Si O O Si O O O O O Si Si O O O O Si Si O O O O O O Si Si O O O O Si O Si O O O Hf Hf O Hf Hf O Hf Hf O O O O O O O O O Hf Hf Hf O O O O O O O Hf Hf Hf Hf O O O O Hf O O O Hf O O Hf O O O O O Hf O O O O O Hf O O O O Hf O Hf Hf Hf Hf O O O O O Hf Ag Ag O Ag O O O Ag Ag O B O B Ag", "tags": "11111001000011011001110101010110000100111000010100101100000111001011101122211121121121111122211112121112121211111212221211212212111211111211122111111111111111", "positions_angstrom": [[7.343, 6.65, 10.172], [8.988, 5.006, 17.129], [1.573, 4.26, 10.839], [0.66, 0.219, 12.323], [8.473, 3.961, 12.707], [4.228, 0.771, 6.267], [3.615, 0.023, 8.622], [10.423, 6.806, 10.382], [8.544, 1.323, 6.383], [1.654, 8.799, 6.888], [7.317, 7.693, 6.364], [6.32, 3.353, 6.419], [7.031, 4.231, 12.071], [4.958, 1.704, 10.025], [10.498, 6.438, 8.808], [6.001, 4.339, 13.38], [6.762, 5.654, 11.297], [3.289, 8.769, 6.718], [4.272, 9.977, 7.237], [8.845, 6.862, 10.683], [0.076, 9.451, 15.396], [0.452, 8.237, 10.973], [1.027, 1.058, 6.099], [5.785, 3.01, 9.497], [3.034, 5.487, 8.284], [3.102, 1.117, 12.661], [7.544, 6.204, 7.007], [4.046, 4.138, 16.1], [8.376, 9.32, 8.248], [4.472, 0.622, 13.418], [5.676, 0.382, 10.69], [3.107, 3.1, 7.393], [0.102, 6.146, 7.229], [7.594, 2.522, 5.835], [7.888, 10.376, 5.967], [7.158, 0.353, 10.019], [9.104, 5.886, 6.7], [1.35, 9.315, 8.429], [0.607, 7.991, 15.828], [9.743, 10.479, 10.189], [0.541, 5.494, 11.137], [2.081, 4.222, 7.929], [1.308, 1.248, 7.704], [0.946, 4.78, 6.921], [2.177, 1.953, 5.32], [1.396, 2.91, 11.766], [8.712, 1.345, 8.028], [10.196, 9.628, 11.53], [7.343, 9.203, 6.968], [6.665, 4.953, 6.427], [4.762, 1.731, 14.555], [1.139, 9.95, 5.84], [5.679, 0.612, 12.308], [3.934, 5.576, 9.644], [8.544, 0.18, 9.152], [5.803, 9.532, 7.359], [6.145, 2.661, 7.898], [0.892, 7.412, 6.579], [7.179, 6.339, 8.586], [6.825, 3.201, 10.774], [1.37, 3.742, 9.31], [1.754, 1.296, 11.788], [2.012, 0.276, 8.816], [4.918, 3.121, 5.582], [3.058, 4.961, 10.893], [10.025, 1.533, 5.738], [1.931, 0.894, 10.254], [8.793, 6.385, 16.3], [5.085, 4.47, 9.414], [3.613, 2.255, 6.093], [4.795, 9.482, 10.525], [7.565, 6.268, 15.224], [2.009, 9.63, 21.831], [9.015, 7.959, 22.961], [0.276, 5.522, 21.353], [0.252, 6.167, 19.392], [8.941, 2.587, 20.716], [0.669, 0.066, 16.957], [9.025, 4.533, 21.858], [5.764, 1.92, 16.247], [1.929, 7.308, 19.008], [7.266, 6.714, 23.089], [3.669, 8.544, 19.276], [7.241, 3.707, 20.318], [5.513, 1.566, 22.535], [3.782, 1.072, 20.393], [7.332, 6.039, 19.372], [5.142, 8.453, 17.156], [10.092, 6.801, 15.382], [1.578, 0.209, 18.835], [3.756, 0.231, 22.368], [7.257, 0.23, 22.38], [5.513, 7.967, 22.954], [7.174, 8.658, 19.329], [5.51, 3.215, 18.505], [2.121, 3.287, 18.546], [0.858, 8.154, 17.44], [3.768, 9.153, 23.671], [8.63, 7.573, 17.359], [9.016, 1.563, 22.551], [3.879, 8.536, 15.647], [3.805, 4.425, 18.152], [5.806, 5.242, 15.331], [3.776, 5.525, 21.351], [3.955, 6.022, 19.447], [2.015, 1.567, 22.533], [0.961, 4.511, 16.21], [2.004, 7.06, 21.154], [7.295, 4.286, 18.228], [3.792, 3.632, 20.357], [7.234, 1.265, 20.59], [7.341, 0.909, 15.722], [2.051, 2.7, 20.727], [5.526, 4.539, 21.848], [2.642, 6.11, 17.488], [0.255, 0.229, 22.378], [5.506, 7.059, 21.149], [3.765, 6.712, 23.092], [9.753, 10.166, 18.423], [0.261, 9.149, 23.68], [0.394, 8.882, 19.937], [5.63, 7.401, 18.865], [7.255, 9.152, 23.68], [5.748, 5.736, 17.462], [2.025, 4.537, 21.85], [0.266, 6.708, 23.098], [6.813, 3.652, 16.238], [7.281, 5.523, 21.351], [0.268, 3.521, 20.318], [4.369, 9.673, 14.129], [0.233, 1.92, 16.712], [5.514, 9.632, 21.819], [3.58, 10.371, 18.578], [6.545, 8.028, 10.401], [0.2, 3.596, 17.735], [9.087, 8.029, 19.262], [5.569, 2.608, 20.76], [2.012, 7.962, 22.96], [5.046, 0.771, 17.662], [8.867, 2.963, 18.616], [0.046, 0.87, 20.453], [9.018, 7.056, 21.153], [9.009, 9.626, 21.834], [2.482, 5.455, 15.389], [10.362, 4.522, 13.531], [8.206, 10.272, 14.147], [2.035, 7.575, 15.171], [3.827, 3.847, 13.12], [4.375, 7.121, 9.954], [8.999, 9.219, 12.496], [2.728, 9.998, 16.665], [8.329, 2.558, 14.413], [8.438, 7.229, 13.3], [4.385, 6.62, 15.022], [5.204, 8.2, 10.292], [1.974, 4.916, 13.626], [0.296, 10.256, 19.477], [7.371, 10.029, 17.497]]}, "structure_after_r2SCAN": {"cell_angstrom": [10.5, 10.5, 29.0], "elements": "Si O Si O O O O Si Si Si O Si Si O O O O O Si O O O Si Si O O Si O O Si Si O Si O O O O O Si O O Si O O O O O Si Si O O O O Si Si O O O O O O Si Si O O O O Si O Si O O O Hf Hf O Hf Hf O Hf Hf O O O O O O O O O Hf Hf Hf O O O O O O O Hf Hf Hf Hf O O O O Hf O O O Hf O O Hf O O O O O Hf O O O O O Hf O O O O Hf O Hf Hf Hf Hf O O O O O Hf Ag Ag O Ag O O O Ag Ag O B O B Ag", "tags": "11111001000011011001110101010110000100111000010100101100000111001011101122211121121121111122211112121112121211111212221211212212111211111211122111111111111111", "positions_angstrom": [[7.372, 6.641, 10.164], [8.998, 4.891, 16.779], [1.581, 4.302, 10.94], [0.62, 0.2, 12.322], [8.615, 3.775, 12.507], [4.228, 0.771, 6.267], [3.615, 0.023, 8.622], [10.436, 6.823, 10.379], [8.544, 1.323, 6.383], [1.654, 8.799, 6.888], [7.317, 7.693, 6.364], [6.32, 3.353, 6.419], [7.179, 4.103, 11.92], [4.937, 1.725, 10.007], [10.498, 6.438, 8.808], [6.104, 4.125, 13.187], [6.889, 5.575, 11.265], [3.289, 8.769, 6.718], [4.272, 9.977, 7.237], [8.859, 6.948, 10.641], [0.101, 9.311, 15.025], [0.475, 8.256, 10.97], [1.027, 1.058, 6.099], [5.78, 3.011, 9.46], [3.034, 5.487, 8.284], [3.072, 1.1, 12.602], [7.544, 6.204, 7.007], [4.044, 4.014, 15.745], [8.376, 9.32, 8.248], [4.443, 0.528, 13.29], [5.666, 0.386, 10.63], [3.107, 3.1, 7.393], [0.102, 6.146, 7.229], [7.594, 2.522, 5.835], [7.888, 10.376, 5.967], [7.147, 0.341, 9.984], [9.104, 5.886, 6.7], [1.35, 9.315, 8.429], [0.615, 7.847, 15.45], [9.762, 10.498, 10.16], [0.518, 5.528, 11.165], [2.081, 4.222, 7.929], [1.308, 1.248, 7.704], [0.946, 4.78, 6.921], [2.177, 1.953, 5.32], [1.293, 2.861, 11.72], [8.712, 1.345, 8.028], [10.178, 9.625, 11.493], [7.343, 9.203, 6.968], [6.665, 4.953, 6.427], [4.712, 1.521, 14.52], [1.139, 9.95, 5.84], [5.679, 0.646, 12.238], [3.936, 5.579, 9.626], [8.544, 0.18, 9.152], [5.803, 9.532, 7.359], [6.145, 2.661, 7.898], [0.892, 7.412, 6.579], [7.179, 6.339, 8.586], [6.933, 3.138, 10.61], [1.411, 3.8, 9.357], [1.693, 1.281, 11.766], [2.012, 0.276, 8.816], [4.918, 3.121, 5.582], [3.087, 4.977, 10.875], [10.025, 1.533, 5.738], [1.919, 0.856, 10.255], [8.787, 6.281, 15.966], [5.104, 4.48, 9.422], [3.613, 2.255, 6.093], [4.809, 9.477, 10.485], [7.527, 6.169, 14.936], [1.996, 9.432, 21.46], [9.002, 7.76, 22.59], [0.263, 5.324, 20.982], [0.333, 5.829, 18.998], [8.948, 2.424, 20.374], [0.675, -0.076, 16.592], [9.012, 4.334, 21.488], [5.788, 1.785, 16.129], [1.879, 7.109, 18.637], [7.253, 6.515, 22.718], [3.617, 8.339, 19.006], [7.222, 3.508, 19.948], [5.5, 1.368, 22.165], [3.753, 0.881, 20.041], [7.368, 5.901, 19.024], [4.993, 8.349, 16.893], [10.073, 6.674, 15.036], [1.567, -0.0, 18.479], [3.743, 0.032, 21.997], [7.244, 0.032, 22.009], [5.5, 7.768, 22.584], [7.08, 8.526, 19.048], [5.516, 3.05, 18.117], [2.087, 3.166, 18.176], [0.905, 8.002, 17.05], [3.755, 8.954, 23.3], [8.621, 7.451, 17.039], [9.003, 1.364, 22.181], [3.843, 8.368, 15.294], [3.778, 4.283, 17.768], [5.807, 5.084, 15.025], [3.763, 5.327, 20.981], [3.908, 5.846, 19.083], [2.002, 1.368, 22.163], [0.944, 4.332, 15.731], [1.991, 6.861, 20.784], [7.317, 4.157, 17.882], [3.786, 3.443, 19.977], [7.223, 1.057, 20.203], [7.367, 0.792, 15.661], [2.055, 2.494, 20.363], [5.513, 4.341, 21.478], [2.609, 5.915, 17.089], [0.242, 0.03, 22.008], [5.493, 6.86, 20.778], [3.752, 6.513, 22.721], [9.747, 9.987, 18.046], [0.248, 8.95, 23.309], [0.35, 8.66, 19.56], [5.56, 7.255, 18.531], [7.242, 8.953, 23.309], [5.721, 5.602, 17.162], [2.012, 4.338, 21.479], [0.253, 6.509, 22.727], [6.836, 3.539, 15.943], [7.268, 5.324, 20.98], [0.263, 3.29, 20.029], [4.349, 9.501, 13.8], [0.24, 1.786, 16.381], [5.502, 9.433, 21.448], [3.576, 10.116, 18.201], [6.524, 7.971, 10.479], [0.202, 3.496, 17.342], [8.946, 7.908, 18.932], [5.532, 2.417, 20.385], [1.999, 7.764, 22.589], [5.108, 0.582, 17.527], [8.895, 2.834, 18.268], [0.025, 0.644, 20.086], [9.005, 6.857, 20.782], [8.996, 9.428, 21.463], [2.518, 5.314, 14.959], [10.331, 4.193, 13.745], [8.166, 10.151, 14.099], [2.026, 7.415, 14.769], [3.975, 3.581, 12.816], [4.368, 7.128, 9.919], [8.91, 9.242, 12.367], [2.733, 9.879, 16.293], [8.332, 2.361, 14.214], [8.088, 7.413, 13.167], [4.401, 6.481, 14.676], [5.196, 8.182, 10.29], [2.117, 4.739, 13.193], [0.292, 10.04, 19.109], [7.477, 10.644, 17.984]]}, "run_times": ["melt and quench of 2 cells with the learned potential PET-MAD, 64 runs (158 atoms): 3,214 to 6,331 s each on 4 vCPUs (AMD EPYC, Intel Xeon).", "r²SCAN relaxation, 126 runs (158 atoms): 135 to 856 s each on 16 vCPUs (AMD EPYC, Intel Xeon).", "HSE06 single point, 4 runs (158 atoms): 378 to 540 s each on 16 vCPUs (AMD EPYC)."]}